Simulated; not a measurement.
{"formula": "CuAuSn", "space_group": "I4/mmm", "property": "surface energy and work function", "of": {"face": "(1 0 1)", "termination": "half a plane of Cu, with Au at 0.51 Å beneath it as cut"}, "method": {"name": "r²SCAN on a slab", "program": "dft", "known_error": "In our r²SCAN tests, work functions were 0.2 eV too low on average and up to 0.7 (37 faces of 16 crystals), and five elements' mean surface energies within 21% of measurement; compounds' are untested."}, "notes": ["The surface stress is rough: in our test on one face of a metal, it went from 0.8 to 1.9 N/m with the mesh and the thickness.", "The cut leaves half of one plane on each side, and a face that ends in a whole plane can have very different values.", "The cut breaks 14.4 Au–Sn (2.92 Å), 14.4 Cu–Au (2.66 Å), 7.2 Cu–Cu (2.91 Å) and 7.2 Cu–Sn (2.86 Å) bonds per nm², for the two new faces together.", "The slab is bare and stoichiometric. A learned potential (PET-OMat) chose its cut and starting positions, from which r²SCAN relaxed it. A reconstruction may have been missed, and no other thickness was tried.", "The values leave out spin–orbit coupling."], "structure": {"cell": {"a": 4.109, "c": 12.839}, "sites": [["Cu", "4c", 0, 0.5, 0], ["Au", "4e", 0, 0, 0.1312], ["Sn", "4e", 0, 0, 0.3451]], "relaxed_in": "r²SCAN", "starting_structure": "a calculated one from the Materials Project", "slab": {"atoms": 48, "thickness_A": 15.7, "surface_cell": {"a": 7.05, "b": 8.22, "gamma": 73.0}}}, "values": {"surface_energy_J_per_m2": 0.92, "work_function_eV": 4.57, "tensile_surface_stress_averaged_over_directions_N_per_m": 0.1, "outer_atoms_move_out_from_slab_middle_A": {"Cu": -0.59}}, "ground_state": {"method": "r²SCAN", "program": "dft", "energy_above_hull_meV_per_atom": 24, "magnetic_order": "none"}, "notes_on_the_results": {"notes": ["Another cut of this face gives 0.99 J/m², as the mean of its two sides.", "Another cut of this face gives 0.96 J/m²."]}, "run_times": {"this_property": ["The learned potential PET-OMat, first guess at the structure, which DFT may not use (6 atoms): 13 s on 4 vCPUs (AMD EPYC).", "The learned potential PET-OMat, screening and relaxations of candidate slabs, 3 runs (at most 112 atoms): from 43 s (1 face) to 3.1 min (12 faces) on 16 vCPUs, summing to 4.8 min.", "r²SCAN relaxation in a fixed cell (12 atoms, 81 k-points, cell with vacuum, 4 steps): 13 s on 4 vCPUs (AMD EPYC 9R45).", "r²SCAN relaxation in a fixed cell, 4 runs (cell with vacuum, 5 steps): from 48 s (30 atoms, 49 k-points) to 2.1 min (48 atoms, 30 k-points) on 16 vCPUs (AMD EPYC), summing to 6.7 min.", "r²SCAN relaxation in a fixed cell (60 atoms, 21 k-points, cell with vacuum, 5 steps): 6 s on one H100 GPU.", "r²SCAN single point, 4 runs: from 39 s (12 atoms, 196 k-points, cell with vacuum) to 82 s (6 atoms, 1,904 k-points) on 4 vCPUs, summing to 4.0 min.", "r²SCAN single point, 7 runs: from 59 s (12 atoms, 952 k-points) to 3.7 min (60 atoms, 50 k-points, cell with vacuum) on 16 vCPUs, summing to 14 min.", "Together these used 7.2 vCPU-hours and 6 s of an H100.", "These runs were for 6 cuts of its faces together."]}}